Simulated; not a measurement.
{"formula": "Tl2NbBr4Cl2", "space_group": "C2/m", "property": "effective masses", "method": {"name": "r²SCAN+rVV10 without spin–orbit coupling or phonons, as the bare bands' conductivity masses, averaged over each edge's carriers at 300 K", "program": "The DFT code and BoltzTraP2 26.3.1"}, "notes": ["A carrier's mass is the harmonic mean over directions.", "The distance to the next band is the least at one k-point, among the states within 0.1 eV of the edge.", "The masses are averaged over magnetic domains.", "Spin–orbit coupling on its heavy atoms can change the masses markedly.", "The moments are held in their order, which a real crystal may have lost at 300 K. Another order, even of nearly the same energy, can halve or double a heavy mass.", "The remaining notes are on the crystal's structure and ground state.", "Without a U, the gap in r²SCAN+rVV10 of a compound with moments on an open d shell can be several times too narrow.", "r²SCAN+rVV10 can choose the wrong magnetic order, or give one to a crystal that really has none."], "caution": "Some of these results are doubtful; see the notes after them.", "structure": {"cell": {"a": 11.816, "b": 7.431, "c": 5.983, "beta": 94.96}, "sites": [["Tl", "4i", 0.3488, 0, 0.7437], ["Nb", "2a", 0, 0, 0], ["Br", "8j", 0.1061, 0.2516, 0.7961], ["Cl", "4i", 0.1456, 0, 0.2929]], "relaxed_in": "r²SCAN+rVV10", "starting_structure": "a calculated one from the Alexandria database"}, "values": {"electron_mass_mₑ": 4.9, "electron_masses_by_direction_mₑ": {"at 18° from a": 3.0, "at 18° from the normal to the ab plane": 6.3, "along b": 8.2}, "electron_density_of_states_mass_mₑ": 5.2, "effective_density_of_conduction_states_at_300_K_per_cm3": 3e+20, "distance_to_the_next_conduction_band_of_its_spin_eV": 0.03, "hole_mass_mₑ": 4.1, "hole_masses_by_direction_mₑ": {"at 2° from a": 2.3, "along b": 4.2, "at 2° from the normal to the ab plane": 14}, "hole_density_of_states_mass_mₑ": 6.0, "effective_density_of_valence_states_at_300_K_per_cm3": 3.6e+20, "distance_to_the_next_valence_band_of_its_spin_eV": 1.62}, "ground_state": {"method": "r²SCAN+rVV10", "program": "dft", "energy_above_hull_meV_per_atom": 2, "magnetic_order": "antiferromagnetic"}, "notes_on_the_results": {"notes": ["The gap of these bands, 0.56 eV, is well under HSE06's, 1.58, so their edges may be other states than the real ones, or have other shapes.", "The magnetic cell is twice as large as the crystal's primitive cell. That folds the bands, so the next band can be the same one, brought from another wavevector.", "The remaining notes are on the crystal's structure and ground state.", "The crystal's strongest bonds, judged by their lengths, formed layers before its relaxation, and now form a three-dimensional network."], "on_the_method": {"known_error": "We have no test on magnets or on bands as narrow as its electrons' and holes', whose masses depend strongly on the functional, and whose real carriers often hop as small polarons."}}, "run_times": {"this_property": ["r²SCAN+rVV10 single point with band energies, 6 runs (18 atoms, 120 k-points, spin-polarised): from 21 s (bands at 1 k-point) to 76 s (bands at 320 k-points) on 16 vCPUs (AMD EPYC), summing to 4.3 min.", "BoltzTraP2, band interpolation and Boltzmann transport (18 atoms, 8 bands, 417 irreducible k-points): 5 s on 4 vCPUs (AMD EPYC).", "Together these used 69 vCPU-minutes."]}}